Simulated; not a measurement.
{"formula": "CrAs", "space_group": "P6_3/mmc", "property": "relaxed structure and ground state", "method": {"name": "r²SCAN+D3", "program": "dft", "in_general": "The crystal is relaxed with density functional theory in a plane-wave PAW code, using r²SCAN+D3, with spin. That is r²SCAN, a meta-GGA functional, with the D3(BJ) correction for dispersion forces. DFT starts from a learned potential's guess (PET-MAD or PET-OMat) where that lies near the starting structure, and from the starting structure too where the guess goes far. A few collinear magnetic orders are tried wherever a moment survives, and the relaxation keeps the starting symmetry unless such an order lowers it. All this is at 0 K, for perfectly ordered crystals, without zero-point energy, spin–orbit coupling or a Hubbard U. D3 adds an attraction between pairs of atoms, whose strength goes by their elements and their numbers of neighbours. It is used with Becke–Johnson damping and without its three-body term. D4 has one, but its pair terms differ too, since they depend on charges and have other fitted numbers. In the binding between layers, chains or molecules, that difference outweighed the triples in about half of 38 crystals that we compared. For some elements the pairs' strength can change abruptly with the number of neighbours, which put steps of up to 75 meV per atom in the energies of their measured crystals as we scaled the cells. Such steps turned up with Cr, Mn, Fe, Co, Ni, Ge, Mo, Tc, Ru, Pd, In, Sn, W, Re, Tl and Pb, though seldom with some of them.", "caveats": ["In our tests, without D3, r²SCAN made most magnetic metals' net moments too large, a few by over half. A weak moment can be several times too large, and even a large one may not be real.", "r²SCAN puts the magnetic metals Cr, Fe and Co too low in energy beside many of their compounds, so one that has been made can seem unstable, most of all where that element is among its competing phases. In our tests, the formation energies of CoSb, Co₂P, Zr₂Co, HfCo₂, FeGe, FeSi and Cr₃Si lay about 0.1 to 0.2 eV per atom above measured ones, but those of Pt's alloys with Cr or Fe (CrPt₃, FePt, FePt₃ and Fe₃Pt) lay about as far below."]}, "notes": ["r²SCAN puts the magnetic metals Cr, Fe and Co too low in energy beside many of their compounds, so one that has been made can seem unstable, most of all where that element is among its competing phases. In our tests, the formation energies of CoSb, Co₂P, Zr₂Co, HfCo₂, FeGe, FeSi and Cr₃Si lay about 0.1 to 0.2 eV per atom above measured ones, but those of Pt's alloys with Cr or Fe (CrPt₃, FePt, FePt₃ and Fe₃Pt) lay about as far below.", "In our tests, without D3, r²SCAN made most magnetic metals' net moments too large, a few by over half. A weak moment can be several times too large, and even a large one may not be real.", "The dispersion term of r²SCAN+D3 can change abruptly with an atom's number of neighbours. As we scaled measured crystals' cells, this put steps of up to 53 meV per atom in the energies of some with Cr. We didn't check this crystal or its elements' references for such a step. One could make its cell and energy wrong."], "structure": {"cell": {"a": 3.738, "c": 5.416}, "sites": [["Cr", "2a", 0, 0, 0], ["As", "2c", "1/3", "2/3", 0.25]], "relaxed_in": "r²SCAN+D3", "starting_structure": "a measured one from the Crystallography Open Database", "before_relaxation": {"space_group": "Pnma", "cell": {"a": 5.741, "b": 3.486, "c": 6.222}, "sites": [["Cr", "4c", 0.01, 0.25, 0.19], ["As", "4c", 0.2, 0.25, 0.58]]}}, "values": {"volume_Å3_per_atom": 16.39, "density_g_per_cm3": 6.43, "formation_energy_eV_per_atom": -0.417, "band_gap_eV": 0.0, "magnetic_order": "antiferromagnetic", "net_spin_moment_μB_per_formula_unit": 0.0, "largest_atomic_spin_moment_μB": 2.79}, "measured": ["The calculation began from the structure of COD 9008929 (Wyckoff, Crystal Structures, volume 1, 1963)."], "notes_on_the_results": {"notes": ["Relaxed CrAs: space group P6_3/mmc, 4 atoms in the primitive cell, 16.39 Å³ per atom, 6.43 g/cm³", "The crystal began in space group Pnma with 8 atoms in the primitive cell, and ended within 0.03 Å of this higher symmetry.", "Neighbours: Cr has 6 As at 2.55 Å and 2 Cr at 2.71 Å [CrAs₆ octahedron, angles 86 to 94°]. As has 6 Cr at 2.55 Å.", "Formation energy: −0.417 eV per atom, from antiferromagnetic bcc Cr (space group Im-3m) and grey As (space group R-3m).", "Magnetism: antiferromagnetic, with no net moment. Spins are opposed in all of the Cr–Cr pairs at 2.71 Å and in none at 3.74 Å. The spins form alternating (001) layers, 2.7 Å apart. The moments within atomic spheres, whose radii are about 0.4 of each atom's shortest bond and so grow with it, are Cr ±2.79 μB.", "This is the lowest state found from 22 collinear starts. On one structure close to the final one, rougher runs with fewer k-points give the states these energies in meV per Cr, by the share of Cr–Cr pairs that are opposed: this order (all at 2.71 Å, none at 3.74 Å and none at 6.47 Å), −130; all at 2.71 Å, 2/3 at 3.74 Å and 2/3 at 6.47 Å, −46; parallel, 0; half at 2.71 Å, 2/3 at 3.74 Å and 2/3 at 6.47 Å, +9.0. With each relaxed and with the full k-points, this state lies 33 meV per Cr below parallel spins. The list leaves out further states, from +88 up.", "Band gap (r²SCAN+D3): none, so it is a metal. The density of states at the Fermi level, averaged over about 0.1 eV, is 0.31 per eV per atom."]}, "run_times": {"this_calculation": ["r²SCAN+D3 single point, 16 runs (8 atoms, spin-polarised): from 8 s (72 k-points) to 55 s (224 k-points, light settings) on 4 vCPUs, summing to 5.2 min.", "r²SCAN+D3 single point, 19 runs (spin-polarised): from 5 s (16 atoms, 120 k-points, light settings) to 63 s (8 atoms, 648 k-points) on 16 vCPUs, summing to 4.9 min.", "r²SCAN+D3 relaxation, 19 runs (spin-polarised): from 9 s (8 atoms, 300 k-points, 3 steps) to 60 s (16 atoms, 189 k-points, 6 steps) on 16 vCPUs, summing to 8.6 min.", "r²SCAN+D3 single point with band energies (4 atoms, 3,564 k-points, bands at 927 k-points, spin-polarised): 17 s on 16 vCPUs (AMD EPYC).", "s-dftd3, D3 dispersion energies at several volumes (8 atoms): 2 s on 4 vCPUs (AMD EPYC).", "Together these used 4.0 vCPU-hours."]}}